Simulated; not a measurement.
{"formula": "MgRh2Sb", "space_group": "Fm-3m", "property": "magnetic moments under pressure", "method": {"name": "r²SCAN, from cells of slightly less and more volume with the shape and atoms relaxed, at 0 K", "program": "dft", "known_error": "In our tests of r²SCAN on three strongly magnetic metals, the net moment's fall with pressure was within 12% of the measured one in two of them, but three times too small in YFe₂, and in 29 crystals whose d ln m/d ln V was 1 or more, another meta-GGA found no magnetic order in half, and typically differed by a factor of two in the rest."}, "notes": ["The values leave out spin–orbit coupling.", "The remaining notes are on the crystal's structure and ground state.", "The magnetic orders were compared without spin–orbit coupling, which is strong on Rh, and can change which is lowest."], "caution": "Some of these results are doubtful; see the notes after them.", "values": {"log_moment_slope_with_log_volume": 2.49, "hydrostatic_bulk_modulus_GPa": 155}, "structure": {"cell": {"a": 6.31}, "sites": [["Mg", "4a", 0, 0, 0], ["Rh", "8c", 0.25, 0.25, 0.25], ["Sb", "4b", 0.5, 0.5, 0.5]], "relaxed_in": "r²SCAN", "starting_structure": "a calculated one from the Materials Project"}, "ground_state": {"method": "r²SCAN", "program": "dft", "energy_above_hull_meV_per_atom": 67, "magnetic_order": "ferromagnetic"}, "notes_on_the_results": {"notes": ["With 2% less and more volume (steps of 0.02 in ln V), and the shape and atoms relaxed, in the same magnetic order, the pressure changes by +3.28 and −2.93 GPa, which is a bulk modulus of 155 GPa.", "The integral of the spin density's size, which is 0.22 μB per atom, changes by −4.96% when squeezed and by +5.01% when stretched, so d ln m/d ln V is 2.49. The net moment changes by −0.040 and +0.040 μB per formula unit.", "Its elastic constants didn't settle whether the structure is mechanically stable, and these results are for it with its symmetry kept.", "The remaining notes are on the crystal's structure and ground state.", "Another structure of this formula, one from Alexandria in space group I4/mmm, lies 22 meV per atom below the crystal.", "DFT often gives a metal weak moments that the real one lacks, so this one's may not be real."]}, "run_times": {"this_property": ["r²SCAN relaxation in a fixed cell, 3 runs (4 atoms, 15×15×15 k-mesh, spin-polarised, 1 step): 4 to 10 s each on 16 vCPUs, summing to 19 s."]}}